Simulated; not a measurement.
{"formula": "LaRu4P4", "space_group": "P4/mmm", "property": "electric field gradients and quadrupole couplings", "method": {"name": "r²SCAN", "program": "dft", "known_error": "In our tests on 74 crystals, 83 quadrupole couplings of various elements lay typically 10% from the measured ones, and within 25% four times in five, though small ones can be far off."}, "notes": ["The gradients are for atoms at rest. Vzz is the tensor's principal value of largest size. A coupling is the size of eQVzz/h, for the isotope's tabulated quadrupole moment Q (Stone, IAEA, INDC(NDS)-0833, 2021). A site's number counts its element's sites in the structure's order."], "caution": "Some of these results are doubtful; see the notes after them.", "structure": {"cell": {"a": 4.018, "c": 9.989}, "sites": [["La", "1a", 0, 0, 0], ["Ru", "4i", 0, 0.5, 0.2743], ["P", "2g", 0, 0, 0.3877], ["P", "2h", 0.5, 0.5, 0.1641]], "relaxed_in": "r²SCAN", "starting_structure": "a calculated one from the Open Quantum Materials Database"}, "values": {"sites": {"La": {"Vzz_1e21_V_per_m2": -10.8, "asymmetry": 0.0, "Vzz_axis": "along c", "isotope": "139La", "quadrupole_coupling_size_MHz": 53.9, "highest_NQR_line_MHz": 11.5}, "Ru": {"Vzz_1e21_V_per_m2": 6.21, "asymmetry": 0.32, "isotope": "101Ru", "quadrupole_coupling_size_MHz": 69.0, "highest_NQR_line_MHz": 20.3}, "P1": {"Vzz_1e21_V_per_m2": 3.28, "asymmetry": 0.0}, "P2": {"Vzz_1e21_V_per_m2": -0.25, "asymmetry": 0.0}}}, "ground_state": {"method": "r²SCAN", "program": "dft", "energy_above_hull_meV_per_atom": 55, "magnetic_order": "none"}, "notes_on_the_results": {"notes": ["At Ru, P1 and P2, a coarser mesh of k-points may change the gradient by up to a quarter, or by 0.04 × 10²¹ V/m² where it is small."]}, "run_times": {"this_property": ["r²SCAN single point with electric field gradients (9 atoms, 2,400 k-points): 9 s on 16 vCPUs (AMD EPYC).", "r²SCAN single point with electric field gradients (9 atoms, 1,152 k-points): 23 s on 4 vCPUs (AMD EPYC).", "Together these used 3.9 vCPU-minutes."]}}